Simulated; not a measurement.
{"formula": "CeCuF5", "space_group": "C2/c", "property": "band gap", "method": {"name": "HSE06, without phonons or spin–orbit coupling", "program": "dft", "known_error": "In our tests on 44 magnetic insulators of 3d metals, HSE06 missed the measured gap, mostly an edge of absorption, by 0.7 eV on average, and was usually too wide."}, "notes": ["The least direct gap is taken within one spin.", "The remaining notes are on the crystal's structure and ground state.", "r²SCAN leaves the 4f electron of trivalent Ce at the Fermi level, which can make an insulator a metal. A partly filled 4f shell has several states in r²SCAN, and a calculation can end in one that is up to 0.1 eV per atom above the lowest.", "Without a U, r²SCAN can turn an insulating oxide or halide with moments into a metal.", "r²SCAN can give a metal moments that are too large, or that the real one lacks, and can choose the wrong order."], "caution": "Some of these results are doubtful; see the notes after them.", "structure": {"cell": {"a": 8.993, "b": 7.146, "c": 7.555, "beta": 113.8}, "sites": [["Ce", "4e", 0, 0.437, 0.25], ["Cu", "4a", 0, 0, 0], ["F", "4e", 0, 0.1003, 0.25], ["F", "8f", 0.0152, 0.3227, 0.9628], ["F", "8f", 0.2299, 0.0395, 0.6214]], "relaxed_in": "r²SCAN", "starting_structure": "a calculated one from the Alexandria database"}, "values": {"band_gap_eV": 0.99, "gap_type": "between opposite spins", "valence_top_at": "Γ", "conduction_bottom_at": "Γ", "least_direct_gap_eV": 4.11, "least_direct_gap_at": "Γ", "sizes_of_the_largest_moments_within_atomic_spheres_μB": {"Ce": 0.93, "Cu": 0.84}}, "ground_state": {"method": "r²SCAN", "program": "dft", "energy_above_hull_meV_per_atom": 65, "band_gap_eV": 0.0, "magnetic_order": "ferromagnetic", "kind_of_order_is_decided_in_this_method": false}, "notes_on_the_results": {"notes": ["The valence top is in the majority spin, and the conduction bottom in the other.", "HSE06's run for the gap ends with other moments than the ground state's: the net moment per formula unit goes from 1.47 to 2.00 μB.", "The structure was relaxed as a metal's, since r²SCAN leaves it no gap.", "The remaining notes are on the crystal's structure and ground state.", "The magnetic order is undecided, since the lowest states are too close to rank with confidence."]}, "run_times": {"this_property": ["HSE06 single point with band energies, 2 runs (14 atoms, 75 k-points, bands at 10 k-points, spin-polarised): 13 to 22 min each on 16 vCPUs (Intel Xeon).", "PBEsol+U single point, 2 runs (14 atoms, 12 k-points, spin-polarised): 62 s to 1.8 min each on 4 vCPUs.", "PBEsol+U search for the lowest filling of the orbitals (14 atoms, 12 k-points, spin-polarised, light settings): 84 s on 4 vCPUs (AMD EPYC 9R45).", "HSE06 single point with band energies, with its SCF unconverged (14 atoms, 75 k-points, bands at 10 k-points, spin-polarised): 2.2 min on 16 vCPUs (Intel Xeon).", "Together these used 10 vCPU-hours."]}}